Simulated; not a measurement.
{"formula": "Rb3CePu3S8", "space_group": "R-3m", "property": "band gap", "method": {"name": "HSE06, without phonons or spin–orbit coupling", "program": "dft", "known_error": "We have no test on such magnets, and in our tests on four magnetic dioxides of actinides HSE06 missed the measured gap by 0.3 eV on average."}, "notes": ["The least direct gap is taken within one spin.", "HSE06 with spin–orbit coupling isn't set up here for magnets.", "Spin–orbit coupling, which is left out, splits a partly filled f shell, and may change this gap markedly.", "Coordinates of k are in the reciprocal axes of the conventional cell.", "The remaining notes are on the crystal's structure and ground state.", "One compound that might be among its lowest competing phases, CePu₂S₅ (structure by analogy, space group Pna2_1, with 32 atoms in its primitive cell), went uncalculated, so the energy above the hull may be too low.", "r²SCAN leaves the 4f electron of trivalent Ce at the Fermi level, which can make an insulator a metal. A partly filled 4f shell has several states in r²SCAN, and a calculation can end in one that is up to 0.1 eV per atom above the lowest.", "A partly filled 5f shell has several states in r²SCAN, and a calculation can end in one that is up to 0.1 eV per atom above the lowest, with another gap and another ranking of the magnetic orders.", "r²SCAN+rVV10 can give a metal moments that are too large, or that the real one lacks, and can choose the wrong order."], "caution": "The crystal's structure or ground state is in some doubt; see the notes after the results.", "values": {"band_gap_eV": 1.0, "gap_type": "indirect", "valence_top_at": "Γ", "conduction_bottom_at": "zone-boundary point k = (0, 0, 1.5)", "least_direct_gap_eV": 1.07, "least_direct_gap_at": "zone-boundary point k = (0, 0, 1.5)", "band_gap_with_spin_orbit_eV": null}, "structure": {"cell": {"a": 8.233, "c": 22.953}, "sites": [["Rb", "9d", 0.5, 0, 0.5], ["Ce", "3a", 0, 0, 0], ["Pu", "9e", 0.5, 0, 0], ["S", "6c", 0, 0, 0.2687], ["S", "18h", 0.166, 0.834, 0.6034]], "relaxed_in": "r²SCAN+rVV10", "starting_structure": "a calculated one from the Alexandria database"}, "ground_state": {"method": "r²SCAN+rVV10", "program": "dft", "energy_above_hull_meV_per_atom": 11, "band_gap_eV": 0.0, "band_gap_with_spin_orbit_eV": 0.0, "magnetic_order": "ferromagnetic", "kind_of_order_is_decided_in_this_method": false}, "notes_on_the_results": {"notes": ["Both edges belong to the majority spin.", "The structure was relaxed as a metal's, since r²SCAN+rVV10 leaves it no gap.", "The remaining notes are on the crystal's structure and ground state.", "The ground state's moments on plutonium are the spins alone, without the orbital moments that spin–orbit coupling brings. The real moments on plutonium, and their order, may be quite different, or they may vanish.", "The magnetic order is undecided, since the lowest states are too close to rank with confidence.", "The ground state's Fermi level lies less than 0.1 eV below a gap of about 0.5 eV, with 1 hole between them for every 15 atoms. r²SCAN puts the filled 5f levels of plutonium too high and the empty ones too low, which can close a gap, and then makes its magnetic order unreliable."]}, "run_times": {"this_property": ["HSE06 single point with band energies (15 atoms, 50 k-points, bands at 5 k-points, spin-polarised): 9.4 min on 16 vCPUs (AMD EPYC).", "HSE06 single point with band energies (15 atoms, 50 k-points, bands at 5 k-points, spin-polarised): 61 min on 32 vCPUs (Intel Xeon).", "PBEsol+U single point, 2 runs (15 atoms, 9 k-points, spin-polarised): 33 s to 2.6 min each on 4 vCPUs (Intel Xeon).", "PBEsol+U search for the lowest filling of the orbitals (15 atoms, 9 k-points, spin-polarised, light settings): 8.7 min on 4 vCPUs (Intel Xeon).", "Together these used 36 vCPU-hours."]}}